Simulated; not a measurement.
{"series": "The ions of Ti(OH)X2, in the gas", "what_changes": "the ligand X", "about": "These values are gathered from the members' own records, and the series may have further members that aren't given here. A pair of members is compared in the methods that have both. The methods disagree on it if two put it in opposite orders, each by more than any stated margin, and it's otherwise too close to tell if one is within that margin. Signs are counted likewise. A percentage is null where the mean size is within the margin. Agreement between methods doesn't show that they're right.", "quantities": [{"quantity": "the vertical ionisation energy, in eV", "methods_and_checks": ["Single points in PySCF, in a triple-zeta basis with diffuse functions (quadruple zeta for CCSD(T)), on ωB97X-D3(BJ) structures, with a shared spin–orbit shift and, unless the value is vertical, zero-point energy. A member may never have been made. The check that follows covers only the members that are marked as within it. On 24 measured vertical ionisation energies of transition metals' compounds (d⁰ and d¹⁰ halides and oxides, metallocenes and two carbonyls), ωB97M-V is off by a mean of 0.22 eV (2.3%), which passes the limit of 5% that was set beforehand, as do its trends."], "members": [{"member": "TiF2(OH) (X = F)", "note": "CCSD(T) is unsure, since its triples move it by 0.63 eV for this value.", "ωB97M-V": 9.09, "PBE0-D3(BJ)": 9.01, "r²SCAN-D4": 8.66, "B2GP-PLYP-D3(BJ)": 8.89, "CCSD(T)": 8.96}, {"member": "TiCl2(OH) (X = Cl)", "note": "CCSD(T) is unsure, since its triples move it by 0.74 eV for this value.", "ωB97M-V": 8.97, "PBE0-D3(BJ)": 8.79, "r²SCAN-D4": 8.44, "B2GP-PLYP-D3(BJ)": 8.59, "CCSD(T)": 8.7}, {"member": "Ti(NMe2)2(OH) (X = NMe2, dimethylamido)", "ωB97M-V": 6.36, "PBE0-D3(BJ)": 6.19, "r²SCAN-D4": 5.95, "B2GP-PLYP-D3(BJ)": 5.9}], "agreement": {"margin": 0.05, "all methods": {"on_each_member's_sign": {"agree": 3, "disagree": 0}, "on_each_pair's_order": {"agree": 3, "disagree": 0}}, "PBE0-D3(BJ) against ωB97M-V": {"on_each_member's_sign": {"agree": 3, "disagree": 0}, "on_each_pair's_order": {"agree": 3, "disagree": 0}, "mean_difference": -0.143, "mean_absolute_difference_as_percent_of_the_mean_size": 1.8, "mean_absolute_difference_in_changes_between_members_as_percent_of_their_mean_size": 3.7}, "r²SCAN-D4 against ωB97M-V": {"on_each_member's_sign": {"agree": 3, "disagree": 0}, "on_each_pair's_order": {"agree": 3, "disagree": 0}, "mean_difference": -0.457, "mean_absolute_difference_as_percent_of_the_mean_size": 5.6, "mean_absolute_difference_in_changes_between_members_as_percent_of_their_mean_size": 4.4}, "B2GP-PLYP-D3(BJ) against ωB97M-V": {"on_each_member's_sign": {"agree": 3, "disagree": 0}, "on_each_pair's_order": {"agree": 3, "disagree": 0}, "mean_difference": -0.347, "mean_absolute_difference_as_percent_of_the_mean_size": 4.3, "mean_absolute_difference_in_changes_between_members_as_percent_of_their_mean_size": 9.5}, "CCSD(T) against ωB97M-V": {"on_each_member's_sign": {"agree": 2, "disagree": 0}, "on_each_pair's_order": {"agree": 1, "disagree": 0}, "mean_difference": -0.2, "mean_absolute_difference_as_percent_of_the_mean_size": 2.2, "mean_absolute_difference_in_changes_between_members_as_percent_of_their_mean_size": 116.7}}}, {"quantity": "the adiabatic ionisation energy, in eV", "methods_and_checks": ["Single points in PySCF, in a triple-zeta basis with diffuse functions (quadruple zeta for CCSD(T)), on ωB97X-D3(BJ) structures, with a shared spin–orbit shift and, unless the value is vertical, zero-point energy. A member may never have been made. Each ion has the lowest form that any start reached. Other isomers weren't searched for, and may lie lower. The check that follows covers only the members that are marked as within it. On 23 measured adiabatic ionisation energies of transition metals' compounds (small oxides, carbonyls, Cp compounds and three monofluorides), ωB97M-V is off by a mean of 0.22 eV (2.9%), which passes the limit of 5% that was set beforehand, as do its trends."], "members": [{"member": "TiF2(OH) (X = F)", "ωB97M-V": 8.72, "PBE0-D3(BJ)": 8.61, "r²SCAN-D4": 8.32, "B2GP-PLYP-D3(BJ)": 8.58, "CCSD(T)": 8.64}, {"member": "TiCl2(OH) (X = Cl)", "note": "CCSD(T) is unsure, since its triples move it by 0.64 eV for this value.", "ωB97M-V": 8.68, "PBE0-D3(BJ)": 8.5, "r²SCAN-D4": 8.21, "B2GP-PLYP-D3(BJ)": 8.36, "CCSD(T)": 8.45}, {"member": "Ti(NMe2)2(OH) (X = NMe2, dimethylamido)", "ωB97M-V": 6.16, "PBE0-D3(BJ)": 6.02, "r²SCAN-D4": 5.82, "B2GP-PLYP-D3(BJ)": 5.78}], "agreement": {"margin": 0.05, "all methods": {"on_each_member's_sign": {"agree": 3, "disagree": 0}, "on_each_pair's_order": {"agree": 2, "disagree": 0, "too_close_to_tell": 1}}, "PBE0-D3(BJ) against ωB97M-V": {"on_each_member's_sign": {"agree": 3, "disagree": 0}, "on_each_pair's_order": {"agree": 2, "disagree": 0, "too_close_to_tell": 1}, "mean_difference": -0.143, "mean_absolute_difference_as_percent_of_the_mean_size": 1.8, "mean_absolute_difference_in_changes_between_members_as_percent_of_their_mean_size": 2.7}, "r²SCAN-D4 against ωB97M-V": {"on_each_member's_sign": {"agree": 3, "disagree": 0}, "on_each_pair's_order": {"agree": 2, "disagree": 0, "too_close_to_tell": 1}, "mean_difference": -0.403, "mean_absolute_difference_as_percent_of_the_mean_size": 5.1, "mean_absolute_difference_in_changes_between_members_as_percent_of_their_mean_size": 5.1}, "B2GP-PLYP-D3(BJ) against ωB97M-V": {"on_each_member's_sign": {"agree": 3, "disagree": 0}, "on_each_pair's_order": {"agree": 2, "disagree": 0, "too_close_to_tell": 1}, "mean_difference": -0.28, "mean_absolute_difference_as_percent_of_the_mean_size": 3.6, "mean_absolute_difference_in_changes_between_members_as_percent_of_their_mean_size": 9.4}, "CCSD(T) against ωB97M-V": {"on_each_member's_sign": {"agree": 2, "disagree": 0}, "on_each_pair's_order": {"agree": 0, "disagree": 0, "too_close_to_tell": 1}, "mean_difference": -0.155, "mean_absolute_difference_as_percent_of_the_mean_size": 1.8, "mean_absolute_difference_in_changes_between_members_as_percent_of_their_mean_size": null}}}, {"quantity": "the adiabatic electron affinity, in eV", "methods_and_checks": ["Single points in PySCF, in a triple-zeta basis with diffuse functions (quadruple zeta for CCSD(T)), on ωB97X-D3(BJ) structures, with a shared spin–orbit shift and, unless the value is vertical, zero-point energy. A member may never have been made. Each ion has the lowest form that any start reached. Other isomers weren't searched for, and may lie lower. The check that follows covers only the members that are marked as within it. On 36 measured adiabatic electron affinities of transition metals' compounds (mostly oxides and carbonyls, with only two halides), ωB97M-V is off by a mean of 0.20 eV (9.8%), which passes the limit of 12% that was set beforehand, as do its trends."], "members": [{"member": "TiF2(OH) (X = F)", "note": "In the reference determinant of CCSD(T), TiF2(OH)⁻ is a mixture of spins (⟨S²⟩ is 0.56, against 0.00 for a pure singlet), which makes CCSD(T) less sure.", "ωB97M-V": 0.7, "PBE0-D3(BJ)": 0.56, "r²SCAN-D4": 0.58, "B2GP-PLYP-D3(BJ)": 0.58, "CCSD(T)": 0.65}, {"member": "TiCl2(OH) (X = Cl)", "note": "TiCl2(OH)⁻ keeps 1 imaginary mode, of up to 96i cm⁻¹, which pushing the atoms that way didn't remove.", "ωB97M-V": 1.45, "PBE0-D3(BJ)": 1.36, "r²SCAN-D4": 1.2, "B2GP-PLYP-D3(BJ)": 1.32, "CCSD(T)": 1.28}, {"member": "Ti(NMe2)2(OH) (X = NMe2, dimethylamido)", "note": "The methods disagree on the spin of Ti(NMe2)2(OH)⁻: the triplet is lower in PBE0-D3(BJ) and B2GP-PLYP-D3(BJ), by up to 0.10 eV. The relaxed Ti(NMe2)2(OH)⁻ is taken as the singlet in every method. In ωB97M-V, Ti(NMe2)2(OH)⁻ is a mixture of spins (⟨S²⟩ is 0.16, against 0.00 for a pure singlet), and no energy is corrected for that.", "ωB97M-V": 0.01, "PBE0-D3(BJ)": -0.09, "r²SCAN-D4": -0.02, "B2GP-PLYP-D3(BJ)": -0.16}], "agreement": {"margin": 0.05, "all methods": {"on_each_member's_sign": {"agree": 2, "disagree": 0, "too_close_to_tell": 1}, "on_each_pair's_order": {"agree": 3, "disagree": 0}}, "PBE0-D3(BJ) against ωB97M-V": {"on_each_member's_sign": {"agree": 2, "disagree": 0, "too_close_to_tell": 1}, "on_each_pair's_order": {"agree": 3, "disagree": 0}, "mean_difference": -0.11, "mean_absolute_difference_as_percent_of_the_mean_size": 15.3, "mean_absolute_difference_in_changes_between_members_as_percent_of_their_mean_size": 3.5}, "r²SCAN-D4 against ωB97M-V": {"on_each_member's_sign": {"agree": 2, "disagree": 0, "too_close_to_tell": 1}, "on_each_pair's_order": {"agree": 3, "disagree": 0}, "mean_difference": -0.133, "mean_absolute_difference_as_percent_of_the_mean_size": 18.5, "mean_absolute_difference_in_changes_between_members_as_percent_of_their_mean_size": 15.3}, "B2GP-PLYP-D3(BJ) against ωB97M-V": {"on_each_member's_sign": {"agree": 2, "disagree": 0, "too_close_to_tell": 1}, "on_each_pair's_order": {"agree": 3, "disagree": 0}, "mean_difference": -0.14, "mean_absolute_difference_as_percent_of_the_mean_size": 19.4, "mean_absolute_difference_in_changes_between_members_as_percent_of_their_mean_size": 3.5}, "CCSD(T) against ωB97M-V": {"on_each_member's_sign": {"agree": 2, "disagree": 0}, "on_each_pair's_order": {"agree": 1, "disagree": 0}, "mean_difference": -0.11, "mean_absolute_difference_as_percent_of_the_mean_size": 10.2, "mean_absolute_difference_in_changes_between_members_as_percent_of_their_mean_size": 16.0}}}, {"quantity": "the peak of the total cross section for ionisation by electrons, in Å²", "methods_and_checks": ["The binary-encounter-Bethe (BEB) model, on PySCF's Hartree–Fock orbitals with its threshold moved to DFT's ionisation energy, or on G₀W₀'s levels from ωB97X-D3(BJ). Both have core potentials beyond Ne. On 1 measured peak cross section of a transition metal's compound, BEB on Hartree–Fock's levels is off by 0.30 Å² (2.0%), but that is too few to judge."], "members": [{"member": "TiF2(OH) (X = F)", "BEB on Hartree–Fock's levels": 6.63, "BEB on G₀W₀'s levels": 7.91}, {"member": "TiCl2(OH) (X = Cl)", "BEB on Hartree–Fock's levels": 11.0, "BEB on G₀W₀'s levels": 12.5}, {"member": "Ti(NMe2)2(OH) (X = NMe2, dimethylamido)", "BEB on Hartree–Fock's levels": 20.9, "BEB on G₀W₀'s levels": 24.1}], "agreement": {"BEB on G₀W₀'s levels against BEB on Hartree–Fock's levels": {"on_each_member's_sign": {"agree": 3, "disagree": 0}, "on_each_pair's_order": {"agree": 3, "disagree": 0}, "mean_difference": 1.99, "mean_absolute_difference_as_percent_of_the_mean_size": 15.5, "mean_absolute_difference_in_changes_between_members_as_percent_of_their_mean_size": 13.5}}}, {"quantity": "the mean static electronic polarisability, in Å³", "methods_and_checks": ["ωB97M-V without its VV10 term, in PySCF, with all electrons in x2c-TZVPPall and diffuse functions. The polarisability is the electronic part alone, from the dipole in small static fields. The check that follows covers only the members that are marked as within it. On 16 measured polarisabilities (of hydrides, halides, three metallocenes and OsO4), ωB97M-V is off by a mean of 0.31 Å³ (3.6%), which passes the limit of 6% that was set beforehand, as do its trends."], "members": [{"member": "TiF2(OH) (X = F)", "ωB97M-V": 5.5}, {"member": "TiCl2(OH) (X = Cl)", "ωB97M-V": 9.96}, {"member": "Ti(NMe2)2(OH) (X = NMe2, dimethylamido)", "ωB97M-V": 17.3}]}]}